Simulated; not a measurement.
{"formula": "CrCu4Sn", "space_group": "F-43m", "property": "magnetic ground state among collinear orders", "method": {"name": "r²SCAN", "program": "dft", "known_error": "On metals of V to Ni other than oxides and halides in our tests, it told rightly whether a magnet has a net moment or is an antiferromagnet in 82 of 96, made strong magnets' net moments 14% too large on average, and gave moments to 13 of 22 that have no magnetic order. Its competing phases and elements may have used any of our builds. Put on one zero, their energies agreed within 0.13 meV per atom in nine of ten, but about one magnetic run in fifty ended in another state."}, "notes": ["The moments are spins alone, and a site's is that within a sphere whose radius is about 0.4 of its atom's shortest bond.", "The values with spin–orbit coupling rest on a further run, with no atom moved and the spins started along c. All the others leave it out.", "The polarisation is averaged over about 0.1 eV.", "Moments that are too large can reverse the polarisation's sign, as they do in iron.", "r²SCAN puts the magnetic metals Cr, Fe and Co too low in energy beside many of their compounds, so one that has been made can seem unstable, most of all where that element is among its competing phases. r²SCAN puts grey tin, the reference for Sn, about 0.1 eV per atom too far below white tin, the metal (against the real difference in Mehl et al., arXiv:2010.07168). So a metal's formation energy can be about 0.1 eV too high for each Sn atom, as our fit to measured intermetallics also finds, with a wide scatter. That changes its energy above the hull only where elemental Sn is a competing phase.", "In our tests r²SCAN made most magnetic metals' net moments too large, a few by over half. A weak moment can be several times too large, and even a large one may not be real."], "caution": "Some of these results are doubtful; see the notes after them.", "structure": {"cell": {"a": 6.921}, "sites": [["Cr", "4a", 0, 0, 0], ["Cu", "16e", 0.6256, 0.6256, 0.6256], ["Sn", "4c", 0.25, 0.25, 0.25]], "relaxed_in": "r²SCAN", "starting_structure": "a calculated one from the Alexandria database"}, "values": {"magnetic_order": "ferromagnetic", "kind_of_order_is_decided_in_this_method": true, "net_moment_μB_per_formula_unit": 4.01, "magnetisation_T": 0.56, "site_moments_μB": {"Cr": 3.77, "Sn": -0.07}, "spin_polarisation_at_fermi_level_percent": 74, "with_spin_orbit": {"sizes_of_spin_moments_μB": {"Cr": 3.75}, "net_spin_moment_μB_per_formula_unit": 3.98}, "without_it_on_the_same_k_points": {"sizes_of_spin_moments_μB": {"Cr": 3.75}, "net_spin_moment_μB_per_formula_unit": 3.98}, "list_of_orders": [{"order": "parallel spins", "energy_meV_per_magnetic_atom": 0}, {"order": "spins opposed in 1/4 of the Cr–Cr pairs at 4.89 Å and half at 6.92 Å", "energy_meV_per_magnetic_atom": 65}, {"order": "spins opposed in 2/3 of the Cr–Cr pairs at 4.89 Å and 1/3 at 6.92 Å", "energy_meV_per_magnetic_atom": 134}, {"order": "spins opposed in half of the Cr–Cr pairs at 4.89 Å and all at 6.92 Å", "energy_meV_per_magnetic_atom": 137}]}, "ground_state": {"method": "r²SCAN", "program": "dft", "energy_above_hull_meV_per_atom": 34}, "notes_on_the_results": {"notes": ["By their coarse meshes of k-points, the list's energies can be several meV off.", "This is the lowest state found from five collinear starts. The list's distances and energies, per Cr, are from rougher runs with fewer k-points, on the structure relaxed from parallel spins. With the two compared states relaxed and with the full k-points, the best other state of short period (spins opposed in half of the pairs at 4.89 Å and all at 6.92 Å) lies 143 meV per Cr higher. An order that turns over less often, as with two layers up and two down, or unevenly, as with one spin in four, lies closer to parallel spins, at +65 meV per Cr in the rougher runs, but isn't counted as the best other state. At least one more order whose period is longer than the shortest in its direction lies closer too, and isn't counted either. The list leaves out further states, from +152 up."]}}